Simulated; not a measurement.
{"formula": "Li3CoCr3O8", "space_group": "R-3m", "property": "relaxed structure and formation energy", "method": {"name": "r²SCAN+U (U = 2.3 eV on Co and 1 eV on Cr)", "program": "dft", "known_error": "On oxides and halides with a U in our tests, it missed measured formation enthalpies by 0.03 eV per atom and volumes by 1% on average. Its competing phases and elements may have used any of our builds. Put on one zero, their energies agreed within 0.13 meV per atom in nine of ten, but about one magnetic run in fifty ended in another state."}, "notes": ["A learned potential took the relaxation's first steps, and DFT finished it. No distortion of lower symmetry was looked for, except any that an order of spins or orbitals brings, so the crystal may be unstable against one.", "The hull is built from a list of measured and predicted phases of these elements, in the same method. Most of those were relaxed by a learned potential and then loosely by DFT, which in a few left the potential's cell as it was.", "The energies of the metals with a U, and of O₂, F₂ and Cl₂, each have a shift that is fitted to measured formation enthalpies.", "A label such as O1 counts that element's sites, in the structure's order.", "The formation energy is relative to bcc Li, Co's fitted energy, Cr's fitted energy and O₂'s fitted energy.", "The relaxed crystal is itself among the listed phases, one from the Materials Project.", "Its gap is called direct or indirect in the zone of the magnetic cell, which is twice as large as the crystal's primitive cell and folds its bands.", "In our tests on oxides, the gap in r²SCAN with a U missed measured ones by 0.5 eV on average, and was about as often too wide as too narrow.", "r²SCAN+U can choose the wrong magnetic order, or give one to a crystal that really has none."], "caution": "Some of these results are doubtful; see the notes after them.", "values": {"formation_energy_eV_per_atom": -2.121, "energy_above_hull_meV_per_atom": 52, "band_gap_eV": 1.03, "gap_is_direct": true, "least_direct_gap_eV": 1.03, "density_g_per_cm3": 4.39, "volume_Å3_per_atom": 9.18, "magnetic_order": "antiferromagnetic", "kind_of_order_is_decided_in_this_method": false, "net_moment_μB_per_formula_unit": 0.0, "dimensions_of_bonding": 3, "is_polar": false, "nearest_neighbours_Å": {"Co–O": 1.89, "Cr–O": 1.99, "Li–O": 2.11}, "neighbours": {"Li": "6 O (2 at 2.11 and 4 at 2.12 Å) [LiO₆ octahedron, angles 81 to 99°]", "Co": "6 O at 1.89 Å [CoO₆ octahedron, angles 87 to 93°]", "Cr": "6 O at 1.99 Å [CrO₆ octahedron, angles 81 to 99°]", "O1": "3 Cr at 1.99 Å and 3 Li at 2.11 Å", "O2": "1 Co at 1.89 Å, 2 Cr at 1.99 Å and 2 Li at 2.12 Å"}, "shortest_distances_of_other_pairs_Å": {"Li–Li": 2.88, "Co–Cr": 2.88, "Cr–Cr": 2.88, "Li–Co": 2.91, "Li–Cr": 2.91}, "lowest_mixture_of_other_formulas": [{"formula": "LiCrO2", "space_group": "R-3m", "share_of_atoms": 0.4, "formation_energy_eV_per_atom": -2.41, "structure_is_from": "the Materials Project"}, {"formula": "CoCr2O4", "space_group": "Fd-3m", "share_of_atoms": 0.233, "formation_energy_eV_per_atom": -2.13, "structure_is_from": "the Materials Project"}, {"formula": "Li2CrO4", "space_group": "R-3", "share_of_atoms": 0.233, "formation_energy_eV_per_atom": -2.08, "structure_is_from": "the Materials Project"}, {"formula": "LiCoO2", "space_group": "R-3m", "share_of_atoms": 0.133, "formation_energy_eV_per_atom": -1.699, "structure_is_from": "the Materials Project"}], "energy_above_that_mixture_meV_per_atom": 52}, "structure": {"cell": {"a": 5.766, "c": 14.352}, "sites": [["Li", "9d", 0.5, 0, 0.5], ["Co", "3a", 0, 0, 0], ["Cr", "9e", 0.5, 0, 0], ["O", "6c", 0, 0, 0.2575], ["O", "18h", 0.159, 0.841, 0.0714]], "relaxed_in": "r²SCAN+U (U = 2.3 eV on Co and 1 eV on Cr)", "before_relaxation": {"source": "a calculated one from the Materials Project", "space_group": "R-3m", "cell": {"a": 5.888, "c": 14.565}, "sites": [["Li", "9d", 0.5, 0, 0.5], ["Co", "3a", 0, 0, 0], ["Cr", "9e", 0.5, 0, 0], ["O", "6c", 0, 0, 0.2586], ["O", "18h", 0.1572, 0.8428, 0.0708]]}}, "notes_on_the_results": {"notes": ["Through its 6 O, Li shares edges with 4 Li, 2 Co and 4 Cr, and corners with 6 Cr. Through its 6 O, Co shares edges with 6 Li and 6 Cr. Through its 6 O, Cr shares edges with 4 Li, 2 Co and 4 Cr, and corners with 6 Li.", "Another structure of this formula, one from the Materials Project in space group P-1, lies 2 meV per atom above the crystal, which counts as a tie, and has nearly the same volume.", "The magnetic order is undecided, since the states that were compared may fill their orbitals differently.", "In its magnetic order, a distortion strains the crystal by up to 0.2% and shifts atoms by up to 0.02 Å, which is averaged out in the structure that is given.", "Occupations of the d shells' natural orbitals, out of 1 for each spin, with U = 2.3 eV on Co and 1 eV on Cr: Co, majority 1.00 × 3, 0.60, 0.57 and minority 1.00, 0.99, 0.41, 0.38, 0.15; Cr, majority 0.98 × 2, 0.96, 0.32, 0.31 and minority 0.25, 0.24, 0.11, 0.10, 0.09.", "The electrons with a U may settle in several states, and this is the lowest that a search found in this cell."]}, "run_times": {"relaxation_and_ground_state": ["The learned potential PET-OMat, first guess at the structure, which DFT may not use (15 atoms): 7 s on 4 vCPUs (AMD EPYC).", "r²SCAN+U single point, 18 runs: from 7 s (15 atoms, 5×5×5 k-mesh, light settings) to 38 s (15 atoms, 4×4×4 k-mesh, spin-polarised) on 4 vCPUs, summing to 5.8 min.", "r²SCAN+U single point, 9 runs (spin-polarised): from 7 s (30 atoms, 64 k-points, light settings) to 81 s (30 atoms, 216 k-points) on 16 vCPUs, summing to 3.8 min.", "r²SCAN+U search for the lowest filling of the orbitals, 3 runs (spin-polarised, light settings): from 30 s (30 atoms, 8 k-points) to 72 s (15 atoms, 16 k-points) on 4 vCPUs, summing to 2.4 min.", "r²SCAN+U relaxation (15 atoms, 5×5×5 k-mesh, spin-polarised, 6 steps): 15 s on 4 vCPUs (AMD EPYC 9R45).", "r²SCAN+U relaxation, 4 runs (spin-polarised): from 9 s (15 atoms, 5×5×5 k-mesh, 6 steps) to 5.9 min (15 atoms, 600 k-points, 13 steps) on 16 vCPUs, summing to 9.0 min.", "r²SCAN+U single point, 3 runs (15 atoms, spin-polarised): from 85 s (6×6×6 k-mesh, light settings) to 4.5 min (4×4×4 k-mesh) on 4 vCPUs (Intel Xeon), summing to 10 min.", "r²SCAN+U relaxation (15 atoms, 6×6×6 k-mesh, spin-polarised, 14 steps): 8.3 min on 16 vCPUs (Intel Xeon).", "r²SCAN+U single point with band energies, 3 runs (30 atoms, 216 k-points, spin-polarised): from 51 s (bands at 17 k-points) to 79 s (bands at 96 k-points) on 16 vCPUs (Intel Xeon), summing to 3.1 min.", "Together these used 7.7 vCPU-hours."]}}